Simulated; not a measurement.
{"material": "amorphous Si₃₉Al₂₈Y₂₅B₈ oxynitride with 49% N", "family": "silicate glasses and oxynitrides", "design": {"base": "Si", "second": "Al", "second_percent": 28, "third": "B", "third_percent": 8, "fourth": "Y", "fourth_percent": 25, "nitrogen": 49}, "nominal_atomic_percent": {"Al": 11.86, "B": 3.39, "N": 28.25, "O": 29.4, "Si": 16.52, "Y": 10.59}, "method": "One cell of this glass, which learned potentials quenched from the melt and DFT then relaxed. One cell's values scatter about the glass's. Springs kept the hot anions from pairing. So fast a quench leaves more disorder than a real glass has, and the composition may really crystallise or unmix. VASP then calculated the cells in r²SCAN+rVV10 at one k-point, without spin. A cell counts as relaxed if no force is over 0.15 eV/Å. A learned potential proposes how the ions follow a strain or a field, and directions in which it slides are pinned. That can leave one cell's modulus a fifth too high. The moduli are Voigt's averages, an upper bound. Neighbours are counted within 1.32 times the cation's usual distance to its three nearest anions, and their means are over the cations. The mean bond length averages each kind of bond's median. The formation energy is from the elements' crystals and molecules, whose runs had their own cutoff and k-meshes, with no correction. The electrons' responses are plain r²SCAN's. The spectrum is of independent electrons on a finer mesh, with the empty bands raised by HSE06's shift. Tauc's line is fitted where α is 30,000 to 200,000 per cm, and no gap is given where it ends well below the cells' lowest transitions. The index is at 633 nm, from ε∞ in a finite field, with that spectrum's dispersion.", "check_against_measurements": {"summary": "Against measurements on dense films and bulk glasses of oxides and oxynitrides, this method's mean error, and its root-mean-square error in a change, were: density 1% low and 5% (45 cases); Young's modulus 18% low and 21% (29 cases); index 1% high and 3% (34 cases); dielectric constant κ 3% low and 37% (76 cases); Tauc gap 13% low and 23% (31 cases, and 1 with no value). Over amorphous materials of all sorts, they were 1% high and 2% for 50 bond lengths, and 1% high and 13% for 53 coordination numbers. No formation energy or thermal conductivity was compared.", "properties": {"density": {"bar": "met", "least_change_taken_as_resolved": "12%"}, "Young's modulus": {"bar": "missed, with an error in a change of 21% (23% among films), against a bar of 11% and 64% for predicting no change", "least_change_taken_as_resolved": "26%"}, "refractive index": {"bar": "missed, with an error in a change of 4.1% among films, against a bar of 3.5% and 19% for predicting no change", "least_change_taken_as_resolved": "7%"}, "dielectric constant κ": {"bar": "missed, with an error in a change of 37% (45% among films), against a bar of 15% and 90% for predicting no change", "least_change_taken_as_resolved": "45%"}, "Tauc gap": {"bar": "missed, with an error in a change of 23%, against a bar of 9% and 39% for predicting no change", "least_change_taken_as_resolved": "26%"}, "mean bond length": {"bar": "missed, with an error in a change of 2.7% among films, against a bar of 2% and 22% for predicting no change", "least_change_taken_as_resolved": "4%"}, "mean coordination number": {"bar": "missed, with an error in a change of 13% (15% among films), against a bar of 10% and 69% for predicting no change", "least_change_taken_as_resolved": "17%"}}}, "caution": "Some of these results are doubtful; see the notes after them.", "atoms_in_the_cell": {"Al": 11, "B": 3, "N": 29, "O": 30, "Si": 18, "Y": 11}, "density_g_per_cm3": 3.392, "youngs_modulus_gpa": 117.722, "mean_coordination": 4.419, "mean_bond_length_angstrom": 1.949, "formation_energy_ev_per_atom": -2.249, "static_dielectric_constant": 10.402, "refractive_index": 1.886, "tauc_gap_ev": 4.75, "bulk_modulus_gpa": 81.289, "shear_modulus_gpa": 46.766, "electronic_dielectric_constant": 3.456, "hse06_gap_between_levels_at_gamma_ev": 3.855, "failures": [], "structure_from_the_learned_potential": {"cubic_cell_side_angstrom": 11.004, "positions_angstrom": {"Al": [[3.995, 3.395, 0.746], [1.919, 8.094, 0.109], [8.635, 10.423, 8.55], [3.664, 9.042, 5.506], [10.682, 0.727, 10.117], [5.265, 3.264, 6.513], [10.303, 4.012, 9.82], [2.498, 2.036, 2.93], [10.882, 1.944, 4.855], [2.982, 7.188, 8.135], [4.831, 7.371, 10.771]], "B": [[4.432, 2.88, 4.523], [8.435, 8.43, 6.929], [5.343, 0.457, 6.354]], "N": [[2.224, 8.443, 9.261], [2.542, 5.396, 8.489], [4.778, 10.328, 6.088], [6.146, 6.122, 0.362], [10.422, 5.49, 2.282], [7.809, 4.982, 5.416], [10.239, 0.332, 4.587], [3.634, 3.092, 5.679], [1.018, 0.196, 8.848], [4.338, 5.934, 2.581], [5.539, 2.004, 9.585], [2.831, 2.512, 8.724], [5.674, 3.65, 1.394], [2.137, 0.438, 2.363], [1.491, 9.946, 0.23], [3.703, 10.789, 9.6], [5.172, 4.388, 7.921], [7.488, 7.919, 6.179], [10.249, 3.58, 4.225], [10.677, 2.394, 9.01], [3.664, 8.16, 0.98], [1.731, 5.479, 3.91], [5.745, 3.425, 4.617], [10.28, 5.95, 5.129], [6.881, 10.69, 8.542], [9.415, 8.937, 7.72], [5.926, 1.586, 6.828], [7.709, 6.34, 9.028], [1.043, 1.705, 6.547]], "O": [[0.348, 4.349, 0.16], [8.459, 9.417, 3.233], [10.723, 5.27, 8.591], [8.806, 3.836, 10.775], [4.156, 1.974, 3.508], [4.098, 4.365, 10.335], [8.577, 7.741, 0.165], [1.151, 6.934, 7.133], [4.65, 7.192, 9.022], [3.547, 8.288, 3.861], [6.964, 5.515, 3.001], [4.01, 7.753, 6.721], [7.877, 2.412, 8.545], [10.772, 9.945, 2.26], [1.95, 9.365, 5.78], [6.25, 8.491, 10.458], [1.519, 2.536, 4.277], [5.941, 0.045, 1.567], [1.222, 4.259, 6.477], [0.348, 7.113, 0.035], [9.4, 0.657, 7.428], [2.789, 3.668, 2.071], [5.913, 8.206, 2.514], [3.552, 1.768, 0.304], [10.958, 1.21, 0.813], [10.392, 8.683, 4.643], [9.322, 10.676, 10.128], [2.029, 6.009, 1.317], [7.904, 3.122, 3.106], [9.537, 3.337, 6.712]], "Si": [[2.754, 5.277, 2.612], [3.944, 1.484, 9.696], [1.278, 1.793, 8.254], [9.95, 9.972, 3.677], [7.116, 4.237, 4.084], [9.423, 4.482, 5.511], [0.45, 5.764, 0.971], [1.997, 2.952, 5.831], [7.264, 7.09, 10.465], [6.552, 1.317, 8.436], [5.794, 5.302, 1.826], [9.356, 2.212, 7.849], [4.371, 7.705, 2.556], [1.109, 5.384, 7.65], [0.068, 5.088, 3.828], [0.83, 10.922, 1.49], [3.648, 4.172, 8.768], [2.103, 10.102, 9.598]], "Y": [[3.78, 10.588, 1.101], [8.474, 7.232, 4.304], [6.587, 4.035, 10.03], [6.175, 1.877, 2.629], [6.237, 6.312, 7.327], [7.339, 9.406, 1.343], [9.678, 3.384, 1.764], [0.166, 10.38, 6.481], [1.181, 7.441, 5.031], [5.101, 9.429, 8.354], [9.874, 7.333, 9.312]]}}, "structure_relaxed_by_dft": {"cubic_cell_side_angstrom": 10.974, "positions_angstrom": {"Al": [[3.99, 3.387, 0.754], [1.926, 8.058, 0.096], [8.596, 10.405, 8.536], [3.648, 9.033, 5.473], [10.65, 0.714, 10.108], [5.25, 3.258, 6.482], [10.277, 3.992, 9.824], [2.499, 2.018, 2.915], [10.837, 1.947, 4.839], [2.973, 7.169, 8.104], [4.83, 7.324, 10.72]], "B": [[4.417, 2.852, 4.496], [8.398, 8.426, 6.898], [5.356, 0.458, 6.331]], "N": [[2.224, 8.421, 9.23], [2.534, 5.389, 8.47], [4.767, 10.303, 6.079], [6.153, 6.093, 0.355], [10.393, 5.498, 2.295], [7.768, 4.975, 5.423], [10.158, 0.354, 4.545], [3.618, 3.046, 5.655], [0.997, 0.189, 8.823], [4.34, 5.928, 2.577], [5.51, 2.007, 9.56], [2.807, 2.508, 8.704], [5.671, 3.64, 1.402], [2.139, 0.393, 2.391], [1.49, 9.911, 0.23], [3.69, 10.767, 9.56], [5.158, 4.369, 7.897], [7.444, 7.918, 6.148], [10.21, 3.585, 4.237], [10.646, 2.378, 9.003], [3.67, 8.127, 0.949], [1.733, 5.469, 3.926], [5.712, 3.435, 4.598], [10.245, 5.953, 5.142], [6.841, 10.659, 8.537], [9.379, 8.933, 7.697], [5.947, 1.59, 6.794], [7.709, 6.282, 8.99], [1.01, 1.702, 6.52]], "O": [[0.36, 4.338, 0.182], [8.421, 9.379, 3.199], [10.686, 5.227, 8.58], [8.785, 3.822, 10.779], [4.161, 1.927, 3.482], [4.077, 4.365, 10.318], [8.59, 7.712, 0.136], [1.099, 6.923, 7.152], [4.65, 7.15, 8.969], [3.564, 8.305, 3.818], [6.959, 5.517, 3.0], [3.959, 7.72, 6.667], [7.85, 2.406, 8.56], [10.737, 9.886, 2.25], [1.934, 9.359, 5.765], [6.258, 8.442, 10.399], [1.502, 2.524, 4.246], [5.953, 0.057, 1.519], [1.227, 4.243, 6.467], [0.346, 7.091, 0.018], [9.356, 0.665, 7.414], [2.79, 3.663, 2.083], [5.927, 8.198, 2.452], [3.537, 1.762, 0.315], [10.925, 1.198, 0.838], [10.348, 8.68, 4.652], [9.271, 10.652, 10.125], [2.022, 6.013, 1.337], [7.891, 3.119, 3.105], [9.49, 3.353, 6.729]], "Si": [[2.754, 5.275, 2.626], [3.92, 1.485, 9.67], [1.262, 1.785, 8.227], [9.901, 9.945, 3.659], [7.092, 4.231, 4.082], [9.387, 4.487, 5.517], [0.445, 5.764, 0.982], [1.983, 2.933, 5.806], [7.274, 7.045, 10.425], [6.522, 1.317, 8.418], [5.791, 5.29, 1.822], [9.324, 2.214, 7.853], [4.383, 7.698, 2.522], [1.099, 5.362, 7.643], [0.066, 5.092, 3.84], [0.835, 10.868, 1.502], [3.64, 4.168, 8.745], [2.094, 10.073, 9.567]], "Y": [[3.791, 10.548, 1.106], [8.42, 7.224, 4.268], [6.587, 4.021, 10.004], [6.191, 1.855, 2.627], [6.237, 6.281, 7.284], [7.374, 9.412, 1.261], [9.677, 3.367, 1.788], [0.126, 10.346, 6.447], [1.171, 7.425, 5.044], [5.075, 9.389, 8.342], [9.881, 7.301, 9.232]]}}, "notes_on_the_results": {"known_limit": "Over the 6 cells of amorphous Si₃₉Al₂₈Y₂₅B₈ oxynitride with 49% N, 5 of the 20 B atoms have only two neighbours. The learned potential's fast quench often leaves such atoms, so boron's coordination here, and the properties that depend on it, needn't be a real glass's."}, "run_times": ["melt and quench on the learned potential PET-MAD-S 1.6 (with VASP's single points, to correct its pressure), 6 runs (97 to 102 atoms): 6,426 to 9,744 s each on 4 vCPUs (AMD EPYC).", "r²SCAN+rVV10 relaxation in VASP, 6 runs (97 to 102 atoms): 287 to 695 s each on 16 vCPUs (AMD EPYC, Intel Xeon).", "r²SCAN response to a field in VASP, 4 runs (99 to 102 atoms): 773 to 1,303 s each on 16 vCPUs (AMD EPYC, Intel Xeon).", "r²SCAN+rVV10 force constants in VASP, 4 runs (99 to 102 atoms): 456 to 829 s each on 16 vCPUs (AMD EPYC).", "r²SCAN+rVV10 elastic constants in VASP, 6 runs (97 to 102 atoms): 536 to 1,116 s each on 16 vCPUs (AMD EPYC, Intel Xeon).", "HSE06 levels in VASP, 4 runs (99 to 102 atoms): 121 to 705 s each on 16 vCPUs (AMD EPYC, Intel Xeon).", "r²SCAN optical spectrum in VASP, 4 runs (99 to 102 atoms): 423 to 1,318 s each on 16 vCPUs (AMD EPYC, Intel Xeon)."]}